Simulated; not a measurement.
{"formula": "EuRhTeO6", "space_group": "P-31c", "property": "relaxed structure and formation energy", "method": {"name": "r²SCAN", "program": "dft", "known_error": "On oxides and halides in our tests, it missed measured formation enthalpies by 0.07 eV per atom and volumes by 1% on average. Its competing phases and elements may have used any of our builds. Put on one zero, their energies agreed within 0.13 meV per atom in nine of ten, but about one magnetic run in fifty ended in another state."}, "notes": ["A learned potential took the relaxation's first steps, and DFT finished it. No distortion of lower symmetry was looked for, except any that an order of spins or orbitals brings, so the crystal may be unstable against one.", "The values with spin–orbit coupling rest on a further run, with no atom moved and the spins started along c. All the others leave it out.", "The hull is built from a list of measured and predicted phases of these elements, in the same method. Most of those were relaxed by a learned potential and then loosely by DFT, which in a few left the potential's cell as it was.", "In our tests the cohesive energies of 22 transition metals missed by 0.4 eV per atom on average, and a compound carries its elements' errors in proportion.", "Our list of phases has no other structure of this formula, so none was compared.", "r²SCAN can make the volume of a compound of divalent Eu 5% too small. It also binds trivalent Eu too weakly, by about 0.6 eV for each Eu atom beyond its usual error, in our test against measurement.", "r²SCAN can choose the wrong magnetic order in a metal."], "caution": "Some of these results are doubtful; see the notes after them.", "values": {"formation_energy_eV_per_atom": -1.734, "energy_above_hull_meV_per_atom": 0, "cohesive_energy_eV_per_atom": 4.73, "band_gap_eV": 0.0, "states_at_fermi_level_per_eV_per_atom": 0.35, "unenhanced_sommerfeld_coefficient_mJ_per_K2_per_mol_of_atoms": 0.82, "density_g_per_cm3": 6.71, "volume_Å3_per_atom": 13.15, "magnetic_order": "ferromagnetic", "kind_of_order_is_decided_in_this_method": true, "net_moment_μB_per_formula_unit": 6.0, "formation_energy_with_spin_orbit_eV_per_atom": -1.734, "band_gap_with_spin_orbit_eV": 0.0, "states_at_fermi_level_with_spin_orbit_per_eV_per_atom": 0.37, "dimensions_of_bonding": 3, "is_polar": false, "nearest_neighbours_Å": {"Te–O": 1.94, "Rh–O": 2.02, "Eu–O": 2.38}, "neighbours": {"Eu": "6 O at 2.38 Å [EuO₆ octahedron]", "Rh": "6 O at 2.02 Å [RhO₆ octahedron, angles 79 to 94°]", "Te": "6 O at 1.94 Å [TeO₆ octahedron, angles 83 to 93°]", "O": "1 Te at 1.94 Å, 1 Rh at 2.02 Å (Te–O–Rh 99°) and 1 Eu at 2.38 Å"}, "shortest_distances_of_other_pairs_Å": {"Eu–Rh": 3.92}, "lowest_mixture_of_other_formulas": [{"formula": "Eu2TeO6", "space_group": "P2_12_12_1", "share_of_atoms": 0.438, "formation_energy_eV_per_atom": -2.384, "structure_is_by_analogy": true}, {"formula": "RhO2", "space_group": "P4_2/mnm", "share_of_atoms": 0.333, "formation_energy_eV_per_atom": -0.956, "structure_is_from": "the Materials Project"}, {"formula": "Eu2Te5O13", "space_group": "P-1", "share_of_atoms": 0.139, "formation_energy_eV_per_atom": -1.671, "structure_is_by_analogy": true}, {"formula": "Te4O9", "space_group": "R-3", "share_of_atoms": 0.09, "formation_energy_eV_per_atom": -1.032, "structure_is_from": "the Materials Project"}], "energy_above_that_mixture_meV_per_atom": -48}, "structure": {"cell": {"a": 5.205, "c": 10.087}, "sites": [["Eu", "2b", 0, 0, 0], ["Rh", "2c", "1/3", "2/3", 0.25], ["Te", "2d", "2/3", "1/3", 0.25], ["O", "12i", 0.0116, 0.3696, 0.6429]], "relaxed_in": "r²SCAN", "before_relaxation": {"source": "a guess, made by putting other elements into another crystal's structure, and relaxing or resizing it with learned potentials", "space_group": "P-31c", "cell": {"a": 5.18, "c": 10.174}, "sites": [["Eu", "2b", 0, 0, 0], ["Rh", "2c", "1/3", "2/3", 0.25], ["Te", "2d", "2/3", "1/3", 0.25], ["O", "12i", 0.0128, 0.3685, 0.6435]]}}, "notes_on_the_results": {"notes": ["The states at the Fermi level are averaged over about 0.1 eV. Its bands overlap so little that this average may be what gives it most of them, so they and the Sommerfeld coefficient are only rough.", "Through its 6 O, Eu shares corners with 6 Rh and 6 Te. Through its 6 O, Rh shares edges with 3 Te, and corners with 6 Eu. Through its 6 O, Te shares edges with 3 Rh, and corners with 6 Eu.", "The formation energy is relative to distorted bcc Eu (antiferromagnetic in r²SCAN), fcc Rh, trigonal Te and O₂ molecules.", "The relaxed crystal is itself among the listed phases, one built by analogy with a form of LaRhTeO₆.", "Its Eu has a moment of about 6 μB, which marks it as trivalent, or nearly so. The real trivalent ion has no moment in its ground state, since its orbital moment, which is left out here, cancels its spin. r²SCAN also puts its one empty majority-spin 4f level at or just above the Fermi level, which closes any real gap or makes it far too narrow.", "A distortion to a lower symmetry strains the crystal by up to 0.4%, which is averaged out in the structure that is given.", "Any gap is under 0.05 eV, as the valence and conduction bands touch or nearly do. They are at most 0.04 eV apart. r²SCAN puts europium's filled 4f states too high, which often closes a gap, and then makes its magnetic order unreliable. In that functional the crystal's electrons nearly fill whole bands, so the real one may well be a semiconductor."]}, "run_times": {"relaxation_and_ground_state": ["The learned potential PET-OMat, first guess at the structure, which DFT may not use (18 atoms): 10 s on 4 vCPUs (AMD EPYC).", "r²SCAN single point, 4 runs (18 atoms, spin-polarised): from 64 s (75 k-points, light settings) to 1.9 min (48 k-points) on 4 vCPUs (Intel Xeon), summing to 5.9 min.", "r²SCAN single point, 3 runs (spin-polarised): from 25 s (18 atoms, 108 k-points, light settings) to 79 s (36 atoms, 48 k-points, light settings) on 16 vCPUs (AMD EPYC), summing to 2.6 min.", "r²SCAN relaxation, 2 runs (18 atoms, spin-polarised): 87 s (500 k-points, 4 steps) and 91 s (196 k-points, 5 steps) on 16 vCPUs (AMD EPYC).", "r²SCAN single point, 16 runs (spin-polarised): from 11 s (18 atoms, 75 k-points, light settings) to 79 s (36 atoms, 48 k-points, light settings) on 16 vCPUs, summing to 7.9 min.", "r²SCAN relaxation, 5 runs (spin-polarised): from 33 s (18 atoms, 180 k-points, 7 steps) to 43 s (18 atoms, 360 k-points, 2 steps) on 16 vCPUs, summing to 3.2 min.", "r²SCAN single point with band energies, 3 runs (18 atoms, 360 k-points, spin-polarised): from 30 s (bands at 15 k-points) to 72 s (bands at 105 k-points) on 16 vCPUs, summing to 2.7 min.", "r²SCAN single point with density of states (18 atoms, 108 k-points, 864-point k-mesh for the density of states, spin-polarised): 81 s on 16 vCPUs (AMD EPYC).", "r²SCAN+SOC single point with density of states (18 atoms, 108 k-points, 864-point k-mesh for the density of states): 36 min on 16 vCPUs (AMD EPYC).", "Together these used 16 vCPU-hours."]}}